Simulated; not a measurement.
{"series": "Wet etching by peracetic acid, as an oxidant, with 3 further water molecules: Ge(SiH₃)–SiH₃, with OH or F on the centre", "what_changes": "the number of F groups on the centre", "about": "These values are gathered from the members' own records, and the series may have further members that aren't given here. A pair of members is compared in the methods that have both. The methods disagree on it if two put it in opposite orders, each by more than any stated margin, and it's otherwise too close to tell if one is within that margin. Signs are counted likewise. A percentage is null where the mean size is within the margin. Agreement between methods doesn't show that they're right.", "quantities": [{"quantity": "the free-energy barrier at 25 °C, in kJ/mol, as the largest rise from the separate reactants, their complex or an intermediate", "methods_and_checks": ["Each cluster is a free molecule, whose name gives the bond that breaks after a dash, or as atoms 1 and 2 of its SMILES, and one step's rate isn't a film's etch rate. The functionals' values are def2-TZVPD single points by PySCF 2.15.1, in SMD water unless another continuum is named, on B3LYP-D4's structures, which a learned potential proposed, and with B3LYP-D4's vibrations. Any CCSD(T) is Psi4 1.11's DLPNO, with MP2's correction to the basis limit and ωB97M-V's solvation. The separate reactants are the cluster alone, and the etchant with its waters, each at 1 mol/L but for water, which is pure. Every method's barrier is along the path whose top is the lowest found by ωB97M-V, though it may start from a minimum beside that path, and every method's highest free energy is on that same path, which needn't be the lowest by the other methods. These calculations missed their check against measurements. ωB97M-V's barriers are 13 kJ/mol (17%) off on average for molecules in water, and order 49 of 53 clearly different pairs rightly, but its differences are about as far off as the measured ones are large. Against films' etch rates it's 27 kJ/mol (30%) off for Si, Ge and their compounds, and 44 (54%) too low for metals' oxides. It orders only 24 of 35 clear pairs of films rightly, and wrongly makes nitride faster than silica in dilute HF, and Ge slower than Si in H₂O₂.", "In our oxidations by peroxides, ωB97M-V is on average 14 kJ/mol (about 12% of the barrier) above CCSD(T) at 100 highest saddles whose O–O is over 1.7 Å, by up to 49, but on average level with it at 292 shorter ones. So a barrier with a long O–O is probably too high, and its choice between two mechanisms with unlike O–O lengths is unreliable.", "The products' complex is the lowest oxidised form that was found, which may lie further steps beyond the last saddle."], "members": [{"member": "Ge(SiH₃)(OH)₂–SiH₃", "note": "Oxidation in several steps.", "ωB97M-V": 74.3, "PBE0-D3(BJ)": 73.5, "r²SCAN-D4": 67.0, "LC-ωPBE-D3(BJ)": 87.8, "ωB97M-V in C-PCM": 79.2}, {"member": "Ge(SiH₃)(OH)F–SiH₃", "note": "Oxidation in several steps.", "ωB97M-V": 68.6, "PBE0-D3(BJ)": 64.9, "r²SCAN-D4": 51.8, "LC-ωPBE-D3(BJ)": 82.9, "ωB97M-V in C-PCM": 78.7}, {"member": "Ge(SiH₃)F₂–SiH₃", "note": "Oxidation in several steps.", "ωB97M-V": 63.4, "PBE0-D3(BJ)": 66.7, "r²SCAN-D4": 61.3, "LC-ωPBE-D3(BJ)": 94.9, "ωB97M-V in C-PCM": 74.1}], "agreement": {"margin": 4.0, "all methods": {"on_each_member's_sign": {"agree": 3, "disagree": 0}, "on_each_pair's_order": {"agree": 0, "disagree": 2, "too_close_to_tell": 1}}, "PBE0-D3(BJ) against ωB97M-V": {"on_each_member's_sign": {"agree": 3, "disagree": 0}, "on_each_pair's_order": {"agree": 2, "disagree": 0, "too_close_to_tell": 1}, "mean_difference": -0.4, "mean_absolute_difference_as_percent_of_the_mean_size": 3.8, "mean_absolute_difference_in_changes_between_members_as_percent_of_their_mean_size": 64.2}, "r²SCAN-D4 against ωB97M-V": {"on_each_member's_sign": {"agree": 3, "disagree": 0}, "on_each_pair's_order": {"agree": 2, "disagree": 1}, "mean_difference": -8.73, "mean_absolute_difference_as_percent_of_the_mean_size": 12.7, "mean_absolute_difference_in_changes_between_members_as_percent_of_their_mean_size": 134.9}, "LC-ωPBE-D3(BJ) against ωB97M-V": {"on_each_member's_sign": {"agree": 3, "disagree": 0}, "on_each_pair's_order": {"agree": 1, "disagree": 2}, "mean_difference": 19.8, "mean_absolute_difference_as_percent_of_the_mean_size": 28.7, "mean_absolute_difference_in_changes_between_members_as_percent_of_their_mean_size": 165.1}, "ωB97M-V in C-PCM against ωB97M-V": {"on_each_member's_sign": {"agree": 3, "disagree": 0}, "on_each_pair's_order": {"agree": 2, "disagree": 0, "too_close_to_tell": 1}, "mean_difference": 8.57, "mean_absolute_difference_as_percent_of_the_mean_size": 12.5, "mean_absolute_difference_in_changes_between_members_as_percent_of_their_mean_size": 53.2}}}, {"quantity": "the path's highest free energy above the separate reactants at 25 °C, in kJ/mol", "methods_and_checks": ["Each cluster is a free molecule, whose name gives the bond that breaks after a dash, or as atoms 1 and 2 of its SMILES, and one step's rate isn't a film's etch rate. The functionals' values are def2-TZVPD single points by PySCF 2.15.1, in SMD water unless another continuum is named, on B3LYP-D4's structures, which a learned potential proposed, and with B3LYP-D4's vibrations. Any CCSD(T) is Psi4 1.11's DLPNO, with MP2's correction to the basis limit and ωB97M-V's solvation. The separate reactants are the cluster alone, and the etchant with its waters, each at 1 mol/L but for water, which is pure. Every method's barrier is along the path whose top is the lowest found by ωB97M-V, though it may start from a minimum beside that path, and every method's highest free energy is on that same path, which needn't be the lowest by the other methods. These calculations missed their check against measurements. ωB97M-V's barriers are 13 kJ/mol (17%) off on average for molecules in water, and order 49 of 53 clearly different pairs rightly, but its differences are about as far off as the measured ones are large. Against films' etch rates it's 27 kJ/mol (30%) off for Si, Ge and their compounds, and 44 (54%) too low for metals' oxides. It orders only 24 of 35 clear pairs of films rightly, and wrongly makes nitride faster than silica in dilute HF, and Ge slower than Si in H₂O₂.", "In our oxidations by peroxides, ωB97M-V is on average 14 kJ/mol (about 12% of the barrier) above CCSD(T) at 100 highest saddles whose O–O is over 1.7 Å, by up to 49, but on average level with it at 292 shorter ones. So a barrier with a long O–O is probably too high, and its choice between two mechanisms with unlike O–O lengths is unreliable.", "The products' complex is the lowest oxidised form that was found, which may lie further steps beyond the last saddle."], "members": [{"member": "Ge(SiH₃)(OH)₂–SiH₃", "ωB97M-V": 74.3, "PBE0-D3(BJ)": 73.5, "r²SCAN-D4": 67.0, "LC-ωPBE-D3(BJ)": 87.8, "ωB97M-V in C-PCM": 79.2}, {"member": "Ge(SiH₃)(OH)F–SiH₃", "ωB97M-V": 68.6, "PBE0-D3(BJ)": 64.9, "r²SCAN-D4": 51.8, "LC-ωPBE-D3(BJ)": 82.9, "ωB97M-V in C-PCM": 78.7}, {"member": "Ge(SiH₃)F₂–SiH₃", "ωB97M-V": 63.4, "PBE0-D3(BJ)": 66.7, "r²SCAN-D4": 61.3, "LC-ωPBE-D3(BJ)": 94.9, "ωB97M-V in C-PCM": 74.1}], "agreement": {"margin": 4.0, "all methods": {"on_each_member's_sign": {"agree": 3, "disagree": 0}, "on_each_pair's_order": {"agree": 0, "disagree": 2, "too_close_to_tell": 1}}, "PBE0-D3(BJ) against ωB97M-V": {"on_each_member's_sign": {"agree": 3, "disagree": 0}, "on_each_pair's_order": {"agree": 2, "disagree": 0, "too_close_to_tell": 1}, "mean_difference": -0.4, "mean_absolute_difference_as_percent_of_the_mean_size": 3.8, "mean_absolute_difference_in_changes_between_members_as_percent_of_their_mean_size": 64.2}, "r²SCAN-D4 against ωB97M-V": {"on_each_member's_sign": {"agree": 3, "disagree": 0}, "on_each_pair's_order": {"agree": 2, "disagree": 1}, "mean_difference": -8.73, "mean_absolute_difference_as_percent_of_the_mean_size": 12.7, "mean_absolute_difference_in_changes_between_members_as_percent_of_their_mean_size": 134.9}, "LC-ωPBE-D3(BJ) against ωB97M-V": {"on_each_member's_sign": {"agree": 3, "disagree": 0}, "on_each_pair's_order": {"agree": 1, "disagree": 2}, "mean_difference": 19.8, "mean_absolute_difference_as_percent_of_the_mean_size": 28.7, "mean_absolute_difference_in_changes_between_members_as_percent_of_their_mean_size": 165.1}, "ωB97M-V in C-PCM against ωB97M-V": {"on_each_member's_sign": {"agree": 3, "disagree": 0}, "on_each_pair's_order": {"agree": 2, "disagree": 0, "too_close_to_tell": 1}, "mean_difference": 8.57, "mean_absolute_difference_as_percent_of_the_mean_size": 12.5, "mean_absolute_difference_in_changes_between_members_as_percent_of_their_mean_size": 53.2}}}, {"quantity": "the free energy of the whole reaction with the neutral reagent, between separate molecules with no explicit water at 25 °C, in kJ/mol", "methods_and_checks": ["Each cluster is a free molecule, whose name gives the bond that breaks after a dash, or as atoms 1 and 2 of its SMILES, and one step's rate isn't a film's etch rate. The functionals' values are def2-TZVPD single points by PySCF 2.15.1, in SMD water unless another continuum is named, on B3LYP-D4's structures, which a learned potential proposed, and with B3LYP-D4's vibrations. Any CCSD(T) is Psi4 1.11's DLPNO, with MP2's correction to the basis limit and ωB97M-V's solvation. The separate reactants are the cluster alone, and the etchant with its waters, each at 1 mol/L but for water, which is pure.", "Against eight measured equilibria, ωB97M-V's net reactions are 28 kJ/mol (109%) too favourable for the four in which HF replaces a borate's OH, and 6 (47%) off on average for the rest."], "members": [{"member": "Ge(SiH₃)(OH)₂–SiH₃", "ωB97M-V": -459.9, "PBE0-D3(BJ)": -435.8, "r²SCAN-D4": -442.7, "LC-ωPBE-D3(BJ)": -454.0, "CCSD(T)": -465.9, "ωB97M-V in C-PCM": -458.5}, {"member": "Ge(SiH₃)(OH)F–SiH₃", "ωB97M-V": -458.6, "PBE0-D3(BJ)": -434.5, "r²SCAN-D4": -440.7, "LC-ωPBE-D3(BJ)": -453.3, "CCSD(T)": -465.1, "ωB97M-V in C-PCM": -457.5}, {"member": "Ge(SiH₃)F₂–SiH₃", "ωB97M-V": -452.8, "PBE0-D3(BJ)": -428.8, "r²SCAN-D4": -434.6, "LC-ωPBE-D3(BJ)": -447.9, "CCSD(T)": -459.4, "ωB97M-V in C-PCM": -452.3}], "agreement": {"margin": 4.0, "all methods": {"on_each_member's_sign": {"agree": 3, "disagree": 0}, "on_each_pair's_order": {"agree": 2, "disagree": 0, "too_close_to_tell": 1}}, "PBE0-D3(BJ) against ωB97M-V": {"on_each_member's_sign": {"agree": 3, "disagree": 0}, "on_each_pair's_order": {"agree": 2, "disagree": 0, "too_close_to_tell": 1}, "mean_difference": 24.1, "mean_absolute_difference_as_percent_of_the_mean_size": 5.3, "mean_absolute_difference_in_changes_between_members_as_percent_of_their_mean_size": 1.4}, "r²SCAN-D4 against ωB97M-V": {"on_each_member's_sign": {"agree": 3, "disagree": 0}, "on_each_pair's_order": {"agree": 2, "disagree": 0, "too_close_to_tell": 1}, "mean_difference": 17.8, "mean_absolute_difference_as_percent_of_the_mean_size": 3.9, "mean_absolute_difference_in_changes_between_members_as_percent_of_their_mean_size": 14.1}, "LC-ωPBE-D3(BJ) against ωB97M-V": {"on_each_member's_sign": {"agree": 3, "disagree": 0}, "on_each_pair's_order": {"agree": 2, "disagree": 0, "too_close_to_tell": 1}, "mean_difference": 5.37, "mean_absolute_difference_as_percent_of_the_mean_size": 1.2, "mean_absolute_difference_in_changes_between_members_as_percent_of_their_mean_size": 14.1}, "CCSD(T) against ωB97M-V": {"on_each_member's_sign": {"agree": 3, "disagree": 0}, "on_each_pair's_order": {"agree": 2, "disagree": 0, "too_close_to_tell": 1}, "mean_difference": -6.37, "mean_absolute_difference_as_percent_of_the_mean_size": 1.4, "mean_absolute_difference_in_changes_between_members_as_percent_of_their_mean_size": 8.5}, "ωB97M-V in C-PCM against ωB97M-V": {"on_each_member's_sign": {"agree": 3, "disagree": 0}, "on_each_pair's_order": {"agree": 2, "disagree": 0, "too_close_to_tell": 1}, "mean_difference": 1.0, "mean_absolute_difference_as_percent_of_the_mean_size": 0.2, "mean_absolute_difference_in_changes_between_members_as_percent_of_their_mean_size": 12.7}}}]}